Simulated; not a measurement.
{"formula": "Ag3MnSc3Se8", "space_group": "R-3m", "property": "relaxed structure and formation energy", "method": {"name": "r²SCAN", "program": "dft", "known_error": "On magnetic metals in our tests, it missed measured formation enthalpies by 0.08 eV per atom and volumes by 2% on average. Its competing phases and elements may have used any of our builds. Put on one zero, their energies agreed within 0.13 meV per atom in nine of ten, but about one magnetic run in fifty ended in another state."}, "notes": ["A learned potential took the relaxation's first steps, and DFT finished it. No distortion of lower symmetry was looked for, except any that an order of spins or orbitals brings, so the crystal may be unstable against one.", "The hull is built from a list of measured and predicted phases of these elements, in the same method. Most of those were relaxed by a learned potential and then loosely by DFT, which in a few left the potential's cell as it was.", "In our tests the cohesive energies of 22 transition metals missed by 0.4 eV per atom on average, and a compound carries its elements' errors in proportion.", "A label such as Se1 counts that element's sites, in the structure's order.", "Our list of phases has no other structure of this formula, so none was compared.", "r²SCAN can give a metal moments that are too large, or that the real one lacks, and can choose the wrong order."], "caution": "Some of these results are doubtful; see the notes after them.", "values": {"formation_energy_eV_per_atom": -1.101, "energy_above_hull_meV_per_atom": 59, "cohesive_energy_eV_per_atom": 4.04, "band_gap_eV": 0.0, "states_at_fermi_level_per_eV_per_atom": 0.07, "unenhanced_sommerfeld_coefficient_mJ_per_K2_per_mol_of_atoms": 0.16, "density_g_per_cm3": 5.54, "volume_Å3_per_atom": 22.89, "magnetic_order": "antiferromagnetic", "kind_of_order_is_decided_in_this_method": true, "net_moment_μB_per_formula_unit": 0.0, "dimensions_of_bonding": 3, "is_polar": false, "nearest_neighbours_Å": {"Mn–Se": 2.56, "Sc–Se": 2.69, "Ag–Se": 2.86}, "neighbours": {"Ag": "6 Se (4 at 2.86 and 2 at 2.88 Å) [AgSe₆ octahedron, angles 79 to 101°]", "Mn": "6 Se at 2.56 Å [MnSe₆ octahedron]", "Sc": "6 Se (2 at 2.69 and 4 at 2.72 Å) [ScSe₆ octahedron, angles 83 to 97°]", "Se1": "3 Sc at 2.69 Å and 3 Ag at 2.88 Å", "Se2": "1 Mn at 2.56 Å, 2 Sc at 2.72 Å and 2 Ag at 2.86 Å"}, "shortest_distances_of_other_pairs_Å": {"Ag–Ag": 3.85, "Mn–Sc": 3.85, "Sc–Sc": 3.85}, "lowest_mixture_of_other_formulas": [{"formula": "AgScSe2", "space_group": "P-3m1", "share_of_atoms": 0.8, "formation_energy_eV_per_atom": -1.281, "structure_is_from": "the Materials Project"}, {"formula": "MnSe2", "space_group": "P-3m1", "share_of_atoms": 0.2, "formation_energy_eV_per_atom": -0.675, "structure_is_by_analogy": true}], "energy_above_that_mixture_meV_per_atom": 59}, "structure": {"cell": {"a": 7.705, "c": 20.035}, "sites": [["Ag", "9d", 0.5, 0, 0.5], ["Mn", "3a", 0, 0, 0], ["Sc", "9e", 0.5, 0, 0], ["Se", "6c", 0, 0, 0.2578], ["Se", "18h", 0.1568, 0.8432, 0.0735]], "relaxed_in": "r²SCAN", "before_relaxation": {"source": "a calculated one from the Alexandria database", "space_group": "R-3m", "cell": {"a": 7.695, "c": 20.347}, "sites": [["Ag", "9d", 0.5, 0, 0.5], ["Mn", "3a", 0, 0, 0], ["Sc", "9e", 0.5, 0, 0], ["Se", "6c", 0, 0, 0.2577], ["Se", "18h", 0.1554, 0.8446, 0.0728]]}}, "notes_on_the_results": {"notes": ["The states at the Fermi level are averaged over about 0.1 eV. Its bands overlap so little that this average may be what gives it most of them, so they and the Sommerfeld coefficient are only rough.", "Through its 6 Se, Ag shares edges with 4 Ag, 2 Mn and 4 Sc, and corners with 6 Sc. Through its 6 Se, Mn shares edges with 6 Ag and 6 Sc. Through its 6 Se, Sc shares edges with 4 Ag, 2 Mn and 4 Sc, and corners with 6 Ag.", "The formation energy is relative to fcc Ag, antiferromagnetic δ-Mn (lower in r²SCAN than its usual form), hcp Sc (ferromagnetic in r²SCAN, unlike the real metal; the moments lower that metal by about 40 meV per Sc atom) and trigonal Se.", "The MnSe₂ in the mixture lies 46 meV per atom below a measured form, which is in space group Pa-3 (COD 1010097).", "It has no gap, as the valence and conduction bands overlap, by at least 0.08 eV.", "Its bands, in r²SCAN, touch or overlap only slightly, and that functional can close a real gap."]}, "run_times": {"relaxation_and_ground_state": ["The learned potential PET-OMat, first guess at the structure, which DFT may not use (15 atoms): 14 s on 4 vCPUs (AMD EPYC).", "r²SCAN single point, 2 runs (15 atoms, spin-polarised): 14 s (3×3×3 k-mesh) and 20 s (100 k-points, light settings) on 4 vCPUs (AMD EPYC).", "r²SCAN single point, 7 runs (spin-polarised): from 8 s (15 atoms, 128 k-points, light settings) to 45 s (30 atoms, 200 k-points) on 16 vCPUs (AMD EPYC), summing to 3.0 min.", "r²SCAN relaxation, 2 runs (spin-polarised): 20 s (15 atoms, 5×5×5 k-mesh, 5 steps) and 69 s (30 atoms, 200 k-points, 4 steps) on 16 vCPUs (AMD EPYC).", "r²SCAN single point with band energies, 2 runs (30 atoms, 200 k-points, spin-polarised): 53 s (bands at 9 k-points) and 63 s (bands at 48 k-points) on 16 vCPUs (AMD EPYC).", "Together these used 1.8 vCPU-hours."]}}